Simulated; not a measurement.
{"formula": "Mo12Ge3Si", "space_group": "Pmmm", "property": "relaxed structure and formation energy", "method": {"name": "r²SCAN", "program": "dft", "known_error": "On alloys and other crystals with few anions or none in our tests, it missed measured formation enthalpies by 0.05 eV per atom and volumes by 1.5% on average. Its competing phases and elements may have used any of our builds. Put on one zero, their energies agreed within 0.13 meV per atom in nine of ten, but about one magnetic run in fifty ended in another state."}, "notes": ["A learned potential took the relaxation's first steps, and DFT finished it. No distortion of lower symmetry was looked for, except any that an order of spins or orbitals brings, so the crystal may be unstable against one.", "The hull is built from a list of measured and predicted phases of these elements, in the same method. Most of those were relaxed by a learned potential and then loosely by DFT, which in a few left the potential's cell as it was.", "In our tests the cohesive energies of 22 transition metals missed by 0.4 eV per atom on average, and a compound carries its elements' errors in proportion.", "The states at the Fermi level are averaged over about 0.1 eV.", "A label such as Mo1 counts that element's sites, in the structure's order.", "The formation energy is relative to bcc Mo, diamond Ge and diamond Si.", "Our list of phases has no other structure of this formula, so none was compared."], "values": {"formation_energy_eV_per_atom": -0.2, "energy_above_hull_meV_per_atom": 0, "cohesive_energy_eV_per_atom": 5.44, "band_gap_eV": 0.0, "states_at_fermi_level_per_eV_per_atom": 0.47, "unenhanced_sommerfeld_coefficient_mJ_per_K2_per_mol_of_atoms": 1.11, "density_g_per_cm3": 9.73, "volume_Å3_per_atom": 14.9, "magnetic_order": "none", "dimensions_of_bonding": 3, "is_polar": false, "nearest_neighbours_Å": {"Mo–Mo": 2.44, "Mo–Si": 2.73, "Mo–Ge": 2.75}, "neighbours": {"Mo1 and Mo3": "10 Mo (2 at 2.46 to 2.47 and 8 at 3.02 to 3.04 Å) and 4 Ge at 2.75 Å", "Mo2 and Mo4": "10 Mo (2 at 2.44 to 2.48 and 8 at 2.99 to 3.01 Å), 2 Si at 2.75 Å and 2 Ge at 2.75 to 2.76 Å", "Mo5": "10 Mo (2 at 2.45 to 2.47 and 8 at 2.99 to 3.04 Å), 1 Si at 2.73 Å and 3 Ge (2 at 2.75 and 1 at 2.77 Å)", "Ge1 and Ge2": "12 Mo at 2.75 to 2.77 Å [icosahedron]", "Si": "12 Mo (4 at 2.73 and 8 at 2.75 Å) [icosahedron]"}, "lowest_mixture_of_other_formulas": [{"formula": "Mo3Ge", "space_group": "Pm-3n", "share_of_atoms": 0.75, "formation_energy_eV_per_atom": -0.155, "structure_is_from": "the Materials Project"}, {"formula": "Mo3Si", "space_group": "Pm-3n", "share_of_atoms": 0.25, "formation_energy_eV_per_atom": -0.329, "structure_is_from": "the Materials Project"}], "energy_above_that_mixture_meV_per_atom": -1}, "structure": {"cell": {"a": 4.921, "b": 4.923, "c": 9.843}, "sites": [["Mo", "2m", 0, 0.2503, 0], ["Mo", "2n", 0, 0.2518, 0.5], ["Mo", "2s", 0.5, 0, 0.1253], ["Mo", "2s", 0.5, 0, 0.3762], ["Mo", "4x", 0.2514, 0.5, 0.2524], ["Ge", "1f", 0.5, 0.5, 0], ["Ge", "2q", 0, 0, 0.2502], ["Si", "1h", 0.5, 0.5, 0.5]], "relaxed_in": "r²SCAN", "before_relaxation": {"source": "a guess, made by putting other elements into another crystal's structure, and relaxing or resizing it with learned potentials", "space_group": "Pmmm", "cell": {"a": 4.93, "b": 4.933, "c": 9.851}, "sites": [["Mo", "2m", 0, 0.2504, 0], ["Mo", "2n", 0, 0.252, 0.5], ["Mo", "2s", 0.5, 0, 0.1252], ["Mo", "2s", 0.5, 0, 0.3763], ["Mo", "4x", 0.2513, 0.5, 0.2526], ["Ge", "1f", 0.5, 0.5, 0], ["Ge", "2q", 0, 0, 0.2503], ["Si", "1h", 0.5, 0.5, 0.5]]}}, "notes_on_the_results": {"notes": ["The relaxed crystal is itself among the listed phases, one built by analogy with a form of V₁₂Ge₃Si.", "No lower state came from starting with parallel spins."]}, "run_times": {"relaxation_and_ground_state": ["The learned potential PET-MAD, first guess at the structure, which DFT may not use (16 atoms): 16 s on 4 vCPUs (Intel Xeon).", "r²SCAN single point, 2 runs (16 atoms): 18 s (144 k-points, light settings) and 38 s (48 k-points, spin-polarised) on 4 vCPUs.", "r²SCAN single point, 3 runs (16 atoms): from 10 s (144 k-points, spin-polarised, light settings) to 12 s (392 k-points) on 16 vCPUs (AMD EPYC), summing to 33 s.", "r²SCAN relaxation (16 atoms, 180 k-points, 5 steps): 13 s on 16 vCPUs (AMD EPYC).", "r²SCAN single point with band energies (16 atoms, 180 k-points, bands at 195 k-points): 19 s on 16 vCPUs (AMD EPYC).", "Together these used 22 vCPU-minutes."]}}